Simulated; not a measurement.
{"formula": "ScInO3", "space_group": "Pnma", "property": "Seebeck coefficient against doping and temperature", "of": {"carriers": "electrons"}, "method": {"name": "Boltzmann equation at a constant relaxation time, on r²SCAN's bands with spin–orbit coupling", "program": "The DFT code and BoltzTraP2 26.3.1", "known_error": "In our only tests with gaps over 1 eV in r²SCAN, on three oxides and TiCoSb, whose gaps reach 2.2 eV, it fell short of all 14 measured coefficients, typically by a third. Our checks add no k-points between the lines that a note describes, so a value can occasionally be off by several times what they show, above all where many bands cross near an edge, as in a supercell."}, "notes": ["Each mass is that of one parabolic band with as many electrons and the same conductivity or Seebeck coefficient.", "The values without an axis are for grains of all orientations side by side.", "While one sign of carrier conducts, the coefficient depends on how the relaxation time changes with energy, and not on its length. The second set of values has scattering in proportion to the density of states, which in doped crystals missed measurements by more, nearly always falling short, and sometimes had the wrong sign.", "The highest power factor is sought among the dopings of 10¹⁷ to 10²¹ per cm³ that give the coefficient the carriers' own sign, and leave the Fermi level within 0.5 eV of the gap.", "Doping only moves the Fermi level in the static crystal's bands, which is crude at 10²¹ per cm³. Phonon drag and polarons are left out, and whether the crystal can be so doped or so heated isn't calculated.", "The remaining notes are on the crystal's structure and ground state.", "The gap in r²SCAN is typically 20 to 30% too narrow, by our tests."], "caution": "Some of these results are doubtful; see the notes after them.", "structure": {"cell": {"a": 5.539, "b": 8.197, "c": 5.263}, "sites": [["Sc", "4c", 0.0527, 0.25, 0.4791], ["In", "4a", 0, 0, 0], ["O", "4c", 0.4036, 0.25, 0.6642], ["O", "8d", 0.1839, 0.5872, 0.6797]], "relaxed_in": "r²SCAN", "starting_structure": "a guess, made by putting other elements into a known structure and scaling its cell"}, "values": {"net_doping_per_cm3": [1e+18, 1e+19, 1e+20, 1e+21], "seebeck_coefficient_microvolt_per_K": {"300 K": [-388, -199, -62, null], "600 K": [-479, -284, -114, null], "900 K": [-533, -336, -155, null]}, "seebeck_coefficient_with_scattering_by_density_of_states_microvolt_per_K": {"300 K": [-343, -158, -37, null], "600 K": [-430, -236, -76, null], "900 K": [-480, -285, -108, null]}, "seebeck_coefficient_by_axis_microvolt_per_K": {"a": {"300 K": [-388, -199, -62, null], "600 K": [-479, -284, -115, null], "900 K": [-534, -337, -156, null]}, "b": {"300 K": [-387, -198, -61, null], "600 K": [-477, -282, -112, null], "900 K": [-530, -334, -153, null]}, "c": {"300 K": [-388, -199, -62, null], "600 K": [-479, -284, -114, null], "900 K": [-533, -337, -155, null]}}, "conductivity_over_relaxation_time_1e18_per_ohm_m_s": {"300 K": [0.063, 0.62, 5.8, null], "600 K": [0.06, 0.6, 5.7, null], "900 K": [0.058, 0.57, 5.5, null]}, "conductivity_over_relaxation_time_by_axis_1e18_per_ohm_m_s": {"a": {"300 K": [0.064, 0.63, 6.0, null], "600 K": [0.061, 0.61, 5.8, null], "900 K": [0.059, 0.59, 5.7, null]}, "b": {"300 K": [0.058, 0.57, 5.3, null], "600 K": [0.055, 0.55, 5.1, null], "900 K": [0.052, 0.52, 4.9, null]}, "c": {"300 K": [0.066, 0.66, 6.2, null], "600 K": [0.064, 0.63, 6.0, null], "900 K": [0.061, 0.61, 5.9, null]}}, "fermi_level_above_the_conduction_band_bottom_eV": {"300 K": [-0.05, 0.02, 0.17, null], "600 K": [-0.16, -0.03, 0.15, null], "900 K": [-0.29, -0.1, 0.13, null]}, "conductivity_mass_in_electron_masses": {"300 K": [0.45, 0.45, 0.48, null], "600 K": [0.47, 0.47, 0.5, null], "900 K": [0.49, 0.49, 0.51, null]}, "seebeck_mass_in_electron_masses": {"300 K": [0.44, 0.44, 0.45, null], "600 K": [0.45, 0.45, 0.45, null], "900 K": [0.45, 0.45, 0.46, null]}, "highest_power_factor_over_relaxation_time_1e10_W_per_m_K2_s": {"300 K": 2.7, "600 K": 7.5, "900 K": 13}, "doping_at_that_power_factor_per_cm3": {"300 K": 3e+19, "600 K": 7e+19, "900 K": 1e+20}, "seebeck_coefficient_at_that_power_factor_microvolt_per_K": {"300 K": -133, "600 K": -133, "900 K": -140}, "gap_of_these_bands_eV": 3.57}, "ground_state": {"method": "r²SCAN", "program": "dft", "energy_above_hull_meV_per_atom": 141, "magnetic_order": "none"}, "notes_on_the_results": {"notes": ["The bands have a gap of 3.57 eV, against a gap of 3.58 eV without spin–orbit coupling.", "Within 0.3 eV of their bottom, the conduction bands have minima at Γ (one valley).", "The sums count the calculated bands' states within 1.2 eV of the band edges, with BoltzTraP2's limit on the Fermi function's argument (fd._FD_XMAX) set to 60. For the second set, our script finds the mean squared velocity at each energy in bins of 0.005 meV, on up to eight randomly shifted k-meshes.", "BoltzTraP2 interpolated the bands from 288 k-points that symmetry leaves distinct, and misses further points near the edges by about 1 meV. The crystal's lattice planes lie up to 8.2 Å apart, so each k-point near a band edge was put on a line of 12 across the zone, at right angles to those planes. As a check, the sums were repeated with lines of half as many, and with a Fourier series that is smoother from one line to the next, each time with other random shifts. That changes the given tables of Seebeck coefficients and conductivities by 4% or less, with a coefficient's size taken as at least 86 μV/K and at most 500.", "A null Seebeck coefficient at one doping is where the Fermi level would lie over 0.5 eV beyond the gap, which wasn't calculated.", "The remaining notes are on the crystal's structure and ground state.", "Another structure of this formula, one from OQMD in space group R-3, lies 103 meV per atom below the crystal."]}, "run_times": {"this_property": ["r²SCAN+SOC single point with band energies, 3 runs (20 atoms, 36 k-points): from 16 s (bands at 29 k-points) to 26 s (bands at 59 k-points) on 16 vCPUs (AMD EPYC), summing to 60 s.", "r²SCAN+SOC single point with band energies (20 atoms, 36 k-points, bands at 194 k-points): 2.2 min on 16 vCPUs (Intel Xeon).", "BoltzTraP2, band interpolation and Boltzmann transport, 3 runs (20 atoms, 15 bands): from 16 s (288 irreducible k-points) to 18 s (199 irreducible k-points) on 4 vCPUs (Intel Xeon), summing to 50 s.", "BoltzTraP2, band interpolation and search for valleys (20 atoms, 15 bands, 100 irreducible k-points): 3 s on 4 vCPUs (AMD EPYC).", "Together these used 55 vCPU-minutes."]}}